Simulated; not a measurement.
{"formula": "Ba4SnP4", "space_group": "P4_2/nmc", "property": "band gap", "method": {"name": "HSE06, without phonons or spin–orbit coupling, but for the values that name the coupling", "program": "dft", "known_error": "In our tests on 150 semiconductors to which it gave 1 to 4 eV, HSE06 missed the measured gap by 0.3 eV on average, and was up to about 1 eV too narrow in ionic ones."}, "notes": ["The change that spin–orbit coupling makes to the gap is from HSE06 made self-consistent with it."], "values": {"band_gap_eV": 1.06, "gap_type": "direct", "valence_top_at": "Γ", "conduction_bottom_at": "Γ", "least_direct_gap_eV": 1.06, "band_gap_with_spin_orbit_eV": 1.05, "least_direct_gap_with_spin_orbit_eV": 1.05}, "structure": {"origin_choice": 2, "cell": {"a": 9.259, "c": 6.888}, "sites": [["Ba", "8g", 0.25, 0.021, 0.5767], ["Sn", "2a", 0.75, 0.25, 0.75], ["P", "8g", 0.25, 0.5231, 0.0434]], "relaxed_in": "r²SCAN+rVV10", "starting_structure": "a calculated one from the Alexandria database"}, "ground_state": {"method": "r²SCAN+rVV10", "program": "dft", "energy_above_hull_meV_per_atom": 32, "band_gap_eV": 0.63, "band_gap_with_spin_orbit_eV": 0.61, "magnetic_order": "none"}, "run_times": {"this_property": ["HSE06 single point with band energies (18 atoms, 36 k-points, bands at 5 k-points): 34 s on 32 vCPUs (AMD EPYC).", "HSE06 single point with band energies (18 atoms, 8 k-points, bands at 1 k-point): 18 s on 16 vCPUs (AMD EPYC).", "HSE06+SOC single point with band energies (18 atoms, 8 k-points, bands at 1 k-point): 94 s on 32 vCPUs (AMD EPYC).", "Together these used 73 vCPU-minutes."]}}